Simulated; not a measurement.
{"series": "Guests put into the same voids of amorphous Zr₄₁Si₁₁N₄₈, in which only the guest changes", "guest": "Ta", "host": "amorphous Zr₄₁Si₁₁N₄₈", "what": "One extra Ta atom, put in turn into each cell's roomiest void and the roomiest that lies 4.5 Å or more from that, and the lowest way that was found out of the place in which it comes to rest. That can be the site of a host atom, which it has pushed away. These are single hops, often uphill or with neighbours moving too, and not a path across the film.", "method": "Plane-wave PAW DFT in our DFT code, in neutral cells at the host's own lattice, with a Gaussian smearing of 0.1 eV and no vibrational terms. r²SCAN relaxed the atoms to about 0.025 eV/Å, and ran climbing-image elastic bands to 0.06, at the one k-point (¼, ¼, ¼) and without the program's default test that a top has only one unstable direction. Its energies are single points with a search for lower electronic states, on a shifted 2×2×2 mesh, with a smooth cutoff centred on 510 eV, and are extrapolated to no smearing. PBEsol and RPBE have the same structures, scaled to the host's volume in that functional, with no relaxation or search of their own, so a very low barrier can come out negative. They start from r²SCAN's state, or for a foreign guest from V to Ni afresh, with a moment on it.", "search": "The learned potential PET-MAD-S 1.6 let the guest fall, up to six times, to any lower state that it found within 2 Å or behind a barrier under 0.3 eV. It then pulled it in up to 16 directions until it rested in a well 2 Å or more away, and relaxed up to six of those paths. r²SCAN ran up to four of the lowest. From r²SCAN's start, another learned potential then made bands to up to 32 points around the guest, and r²SCAN ran up to three of the lowest. Where r²SCAN met a lower start, both searches proposed again from there, for up to six rounds in all. r²SCAN's lowest band from the last start that moves the guest 1.8 Å or more is given, with any that ends in a well preferred.", "definitions": "The solution energy is the cell's with the guest, less the host's and that of an atom of the guest's element. Where the host relaxed to a lower state once the guest was taken out, that state is the reference (host_settled_by_eV). The barrier is the path's top over its start, and the top over the element is the sum of those two. Any settling of the glass along the path counts in its top and end. An element's reference is its crystal, relaxed in each functional: body-centred cubic Ta. A rate is (kT/h) exp(−barrier/kT), with that prefactor assumed, for a guest that is already at the start. It ignores the hop back, and so is no rate of diffusion. Neighbours lie within 0.45 Å of the sum of the two covalent radii. Charges and volumes are Bader's, and are null where the program warned of unstable basins at or beside the guest, and for Be, whose charges proved erratic. Moments are Hirshfeld's, and in a host that is otherwise no magnet a small one on the cell alone may be an artefact. atoms_near lists those within 3.6 Å of the guest, by their x, y and z from it in Å. band is at the one k-point, and gives each image's distance of the guest from its start in Å, and its energy in eV. Of the other bands, an unfinished one was usually stopped as too high, so its top is no saddle, and one to no well ends under 0.05 eV below its top. band's_warnings are the program's own codes. estimated_change_at_a_relaxed_volume_eV comes from the pressures and the bulk modulus, and isn't included in any value.", "lab_check": "This missed its check. It rests on three loose measurements of Cu's activation energy, with a mark of 25% on average. The last probably includes the energy of solution, and our mean top over the element is 58% under it. We found no value that we could use for amorphous Ta–N, Ta–Si–N, Ti–Si–N, W–N or a carbide. In 32 scored cases in metallic glasses the same barrier was on average 53% off, and too low in all. So these single hops' barriers and rates shouldn't be taken for those of long-range diffusion. No solution energy was checked.", "known_errors": "Sites differ, so in nitrides and carbides a case's mean solution energy has a standard error of about 0.24 eV (34% of its typical size), and its mean barrier one of 0.23 eV (18%). In other hosts those are 0.16 eV (26%) and 0.18 eV (16%). A missed path leaves a barrier too high, and a missed site leaves a solution energy too high and usually its barrier too low. A settling of the glass that no run exposed counts as binding, and leaves a solution energy too low. The later rounds of the search lowered the first round's top by over 0.1 eV in 161 of 791 voids. In 5% of hops the motion across the top is chiefly the host's, so the barrier of the guest's own step may differ. In 15 cases, a search twice as hard from another seed moved 90 solution energies by a mean of 0.24 eV (31% of their mean size): 22 down and 14 up by over 0.1 eV, and at worst by 2.0. It moved 88 barriers by a mean of 0.29 eV (22% of their mean size): 22 down and 24 up by over 0.1 eV, and at worst by 2.5. It moved those 15 cases' mean barriers by a mean of 0.16 eV (12% of their mean size). Going from the one k-point to the mesh moved 1309 barriers of voids and vacancies by a mean of 0.05 eV (5% of their mean size), and a 3×3×3 mesh then moved 16 voids' barriers by a mean of 0.02 eV (1% of their mean size). VASP's r²SCAN, on the same structures, differed from 23 barriers by a mean of 0.005 eV (0.5% of their mean size). The test of a top's order left 13 voids' barriers unchanged, 12 of them in metallic glasses. Three more, in trial cells of nitrides, gave no comparison, as the repeat found a lower start. No larger cell was tried.", "the_host": {"cells": "3 periodic cells with no surface, chosen from four or five for a low energy and no strong Bragg peak, though so small a cell can be partly ordered or demixed. Learned potentials quenched them from the melt (NEP89, under 1 GPa, at about 100 and 500 K/ps; PET-MAD-S 1.6 at about 200 K/ps), with springs to keep hot anions from pairing. The learned PET-MAD-S 1.6 annealed each briefly and kept whichever of 430 or more local disturbances, swaps of unlike atoms among them, lowered it, and r²SCAN relaxed it to about zero stress. Such a glass can still settle further, and a deposited film can be more porous, less pure or crystalline.", "atoms_in_a_cell": {"N": 54, "Si": 12, "Zr": 46}, "in_r²SCAN_without_spin": {"density_g_cm3": 5.44, "one_cell's_rough_bulk_modulus_GPa": 140, "states_at_the_Fermi_level_per_eV_and_atom": 0.15}}, "over_the_voids": {"top_over_the_element_eV": {"count": 6, "mean": {"r²SCAN": 1.88, "RPBE": 1.82}, "r²SCAN's_range": [3.32], "r²SCAN's_standard_error": 0.35, "methods'_agreement_beyond_0.05_eV": {"on_each_member's_sign": {"agree": 6, "disagree": 0}, "on_each_pair's_order": {"agree": 14, "disagree": 1}}}}, "voids": [{"cell": 1, "top_over_the_element_eV": {"r²SCAN": 3.32, "PBEsol": 2.5, "RPBE": 3.19}, "in_r²SCAN": {"start's_distance_from_the_void_Å": 0.8, "at_the_start": {"neighbours": {"N": {"count": 5, "shortest_Å": 2.11, "mean_Å": 2.24}, "Zr": {"count": 8, "shortest_Å": 2.75, "mean_Å": 3.03}}, "charge_e": 1.09, "volume_Å³": 18.0, "moment_μB": 0.0}, "host_atoms_displaced_over_1_Å_at_the_start": {}, "rise_in_the_cell's_pressure_on_insertion_GPa": 0.23, "estimated_change_at_a_relaxed_volume_eV": {"solution_energy": 0.0, "barrier": 0.0}, "at_the_top": {"neighbours": {"N": {"count": 4, "shortest_Å": 2.1, "mean_Å": 2.33}, "Si": {"count": 1, "shortest_Å": 2.99, "mean_Å": 2.99}, "Zr": {"count": 8, "shortest_Å": 2.85, "mean_Å": 3.23}}, "charge_e": 1.08, "volume_Å³": 18.5, "moment_μB": 0.0, "atoms_near": "N -0.18 -1.70 1.22; N -2.17 0.67 0.17; N 2.42 0.09 -0.18; N 0.71 -1.98 -1.39; Zr 1.91 -1.92 0.89; Zr -2.13 -0.83 1.72; Zr -1.21 2.58 0.58; Si -0.35 1.00 2.80; Zr 1.98 -0.46 -2.22; N 1.03 2.93 0.12; Zr -2.50 0.82 -1.92; Zr -0.88 -3.20 -0.32; N -1.39 2.71 -1.66"}, "moving_most_across_the_top": "the guest", "at_the_end": {"neighbours": {"N": {"count": 4, "shortest_Å": 2.26, "mean_Å": 2.32}, "Si": {"count": 1, "shortest_Å": 2.6, "mean_Å": 2.6}, "Zr": {"count": 8, "shortest_Å": 2.72, "mean_Å": 3.27}}, "charge_e": 1.16, "volume_Å³": 17.7, "moment_μB": 0.0}, "jump_Å": 2.11, "neighbours_left_behind": 5, "other_atoms_that_moved_over_1_Å": [], "band": [[0.0, 0.0], [0.2, 0.27], [0.6, 0.92], [0.8, 0.86], [1.0, 0.89], [1.5, 1.32], [1.9, 1.03], [2.1, 0.85]], "other_bands'_tops_eV": ["1.42", "1.43", "1.45", "1.45"], "moved_with_spin": false, "rise_in_the_cell's_pressure_from_start_to_top_GPa": -0.08}}, {"cell": 1, "top_over_the_element_eV": {"r²SCAN": 2.46, "PBEsol": 1.47, "RPBE": 2.39}, "host_settled_by_eV": {"r²SCAN": 0.08}, "in_r²SCAN": {"start's_distance_from_the_void_Å": 2.5, "at_the_start": {"neighbours": {"N": {"count": 3, "shortest_Å": 1.99, "mean_Å": 2.06}, "Si": {"count": 1, "shortest_Å": 2.56, "mean_Å": 2.56}, "Zr": {"count": 6, "shortest_Å": 2.93, "mean_Å": 3.28}}, "charge_e": 1.47, "volume_Å³": 17.1, "moment_μB": 0.1, "cell's_moment_μB": 0.6, "atoms_near": "N 0.95 1.55 0.80; N 1.41 -1.40 0.45; N -0.54 -0.91 -1.88; Si -2.02 -0.35 1.54; Zr 2.71 -0.52 -0.99; Zr 0.01 -2.30 1.91; Zr -2.39 -1.84 -0.74; Zr -0.77 2.78 1.35; Si -1.69 -0.05 -2.82; N -2.91 0.50 -1.68"}, "host_atoms_displaced_over_1_Å_at_the_start": {"Zr": 2}, "rise_in_the_cell's_pressure_on_insertion_GPa": 1.15, "estimated_change_at_a_relaxed_volume_eV": {"solution_energy": -0.05, "barrier": 0.05}, "at_the_top": {"neighbours": {"N": {"count": 4, "shortest_Å": 2.02, "mean_Å": 2.22}, "Si": {"count": 1, "shortest_Å": 2.45, "mean_Å": 2.45}, "Zr": {"count": 8, "shortest_Å": 2.79, "mean_Å": 3.34}}, "charge_e": 1.51, "volume_Å³": 16.0, "moment_μB": 0.0, "atoms_near": "N 1.84 0.56 -0.62; N -1.30 1.62 0.06; N 0.83 0.92 1.73; Si -1.01 -1.98 1.04; N -1.17 -0.28 -2.36; Zr 0.60 2.67 0.52; Zr -2.71 0.83 -1.27; Zr 2.45 -1.06 -1.95; Zr 2.92 0.52 1.53; Zr -1.07 -2.71 -1.96; Zr 0.41 0.04 3.54; Zr -2.83 0.24 2.16; Zr 1.41 -3.26 0.39"}, "moving_most_across_the_top": "N, 2.6 Å from the guest", "at_the_end": {"neighbours": {"N": {"count": 3, "shortest_Å": 1.99, "mean_Å": 2.11}, "Si": {"count": 1, "shortest_Å": 2.43, "mean_Å": 2.43}, "Zr": {"count": 7, "shortest_Å": 2.71, "mean_Å": 3.14}}, "charge_e": 0.95, "volume_Å³": 19.1, "moment_μB": 0.0}, "jump_Å": 2.44, "neighbours_left_behind": 4, "other_atoms_that_moved_over_1_Å": ["Zr 1.8", "Zr 1.2"], "band": [[0.0, 0.0], [0.8, 0.39], [1.2, 0.8], [1.2, 1.29], [1.4, 1.26], [1.8, 1.1], [1.8, 1.09], [2.0, 1.44], [2.2, 1.21], [2.4, 1.09], [2.4, 0.64]], "other_bands'_tops_eV": ["1.92", "1.97", "1.87 (unfinished)", "2.52 (unfinished)", "2.96 (unfinished)"], "moved_with_spin": false, "rise_in_the_cell's_pressure_from_start_to_top_GPa": -1.33}}, {"cell": 2, "doubts": ["Some of these results are doubtful; see the notes after them."], "top_over_the_element_eV": {"r²SCAN": 1.61, "PBEsol": 0.82, "RPBE": 1.59}, "in_r²SCAN": {"start's_distance_from_the_void_Å": 0.7, "at_the_start": {"neighbours": {"N": {"count": 3, "shortest_Å": 2.06, "mean_Å": 2.13}, "Si": {"count": 2, "shortest_Å": 2.51, "mean_Å": 2.59}, "Zr": {"count": 7, "shortest_Å": 2.83, "mean_Å": 3.31}}, "charge_e": 1.5, "volume_Å³": 15.2, "moment_μB": 0.0, "cell's_moment_μB": 0.3, "atoms_near": "N -0.93 -0.78 1.67; N -1.69 0.23 -1.19; N -0.24 -2.09 -0.78; Si 2.19 -1.13 -0.46; Si 1.20 2.27 -0.73; Zr -2.22 -1.75 0.02; Zr -2.16 2.07 -0.12; Zr 0.11 0.07 3.38; Zr -0.63 1.47 -2.99; Zr 0.58 -2.24 -2.62; N 2.41 -0.37 2.52; Zr 3.19 1.23 0.87; Zr 2.48 0.59 -2.50"}, "host_atoms_displaced_over_1_Å_at_the_start": {}, "rise_in_the_cell's_pressure_on_insertion_GPa": 0.38, "estimated_change_at_a_relaxed_volume_eV": {"solution_energy": 0.0, "barrier": 0.0}, "at_the_top": {"neighbours": {"N": {"count": 3, "shortest_Å": 2.14, "mean_Å": 2.21}, "Si": {"count": 3, "shortest_Å": 2.62, "mean_Å": 2.81}, "Zr": {"count": 6, "shortest_Å": 2.72, "mean_Å": 3.2}}, "charge_e": 1.29, "volume_Å³": 15.6, "moment_μB": 0.1, "cell's_moment_μB": 0.4, "atoms_near": "N -0.39 1.31 1.65; N -1.33 -1.55 0.83; N 1.77 -0.83 1.20; Si 0.80 1.67 -1.86; Si 0.93 -1.89 -1.58; Zr -0.40 -0.70 2.60; Zr 2.94 0.78 -0.31; Zr -2.42 1.31 -1.50; Zr 0.09 3.10 0.61; Si 1.87 -2.51 0.56; N -3.17 0.32 0.22; Zr -2.49 -1.96 -1.06; N -0.61 -2.83 -1.73; N -2.22 -0.51 -2.75"}, "moving_most_across_the_top": "Zr, 4.7 Å from the guest", "at_the_end": {"neighbours": {"N": {"count": 3, "shortest_Å": 2.09, "mean_Å": 2.17}, "Si": {"count": 4, "shortest_Å": 2.61, "mean_Å": 2.81}, "Zr": {"count": 4, "shortest_Å": 2.68, "mean_Å": 3.11}}, "charge_e": 1.32, "volume_Å³": 15.3, "moment_μB": 0.0}, "jump_Å": 2.37, "neighbours_left_behind": 7, "other_atoms_that_moved_over_1_Å": ["Zr 1.5", "Zr 1.4"], "band": [[0.0, 0.0], [0.6, 0.41], [1.1, 0.88], [1.4, 1.22], [1.4, 0.79], [1.9, 0.91], [2.4, 0.45]], "other_bands'_tops_eV": ["1.63", "1.81 (unfinished)", "1.91 (unfinished)", "1.99 (unfinished)", "2.05 (unfinished)", "2.05 (unfinished)"], "moved_with_spin": false, "rise_in_the_cell's_pressure_from_start_to_top_GPa": -0.23}, "notes_on_the_results": {"doubts": ["The motion across the top is chiefly that of other atoms, so the barrier of the hopping atom's own step may differ."]}}, {"cell": 2, "top_over_the_element_eV": {"r²SCAN": 1.6, "PBEsol": 1.16, "RPBE": 1.47}, "in_r²SCAN": {"start's_distance_from_the_void_Å": 1.7, "at_the_start": {"neighbours": {"N": {"count": 4, "shortest_Å": 1.95, "mean_Å": 2.13}, "Si": {"count": 1, "shortest_Å": 2.67, "mean_Å": 2.67}, "Zr": {"count": 6, "shortest_Å": 2.95, "mean_Å": 3.22}}, "charge_e": 1.82, "volume_Å³": 14.4, "moment_μB": 0.0, "atoms_near": "N -0.64 -0.70 -1.70; N 0.97 1.62 -0.69; N -1.65 0.86 0.91; N -0.86 -2.20 0.72; Si 0.86 -0.65 2.44; Zr 0.09 -2.71 -1.18; Zr -2.78 -0.52 -1.16; Zr 0.05 1.92 2.40; Zr -1.56 2.65 -0.61; Zr -2.17 -1.18 2.16; Si 2.02 1.46 -2.31; Si 1.47 3.19 0.01; N 0.05 3.45 0.95"}, "host_atoms_displaced_over_1_Å_at_the_start": {"Si": 1}, "rise_in_the_cell's_pressure_on_insertion_GPa": 0.66, "estimated_change_at_a_relaxed_volume_eV": {"solution_energy": -0.01, "barrier": -0.01}, "at_the_top": {"neighbours": {"N": {"count": 4, "shortest_Å": 1.94, "mean_Å": 2.19}, "Si": {"count": 2, "shortest_Å": 2.84, "mean_Å": 2.85}, "Zr": {"count": 6, "shortest_Å": 2.95, "mean_Å": 3.35}}, "charge_e": 1.88, "volume_Å³": 14.1, "moment_μB": 0.2, "cell's_moment_μB": 0.3, "atoms_near": "N -1.70 -0.27 -0.91; N 0.42 1.92 -0.08; N 0.49 -2.27 0.37; N 2.48 -0.34 -0.11; Si -0.47 -0.37 2.78; Si 0.89 1.89 -1.94; Zr -1.47 -2.49 -0.57; Zr 1.93 -1.41 1.85; N -0.01 -1.66 -2.61; Zr 1.85 -1.98 -1.52; Zr 2.78 1.58 1.03; N -2.43 -2.26 1.38; Si 0.29 3.54 0.59"}, "moving_most_across_the_top": "the guest", "at_the_end": {"neighbours": {"N": {"count": 4, "shortest_Å": 1.95, "mean_Å": 2.18}, "Si": {"count": 2, "shortest_Å": 2.53, "mean_Å": 2.67}, "Zr": {"count": 7, "shortest_Å": 3.13, "mean_Å": 3.39}}, "charge_e": 1.9, "volume_Å³": 13.8, "moment_μB": 0.0}, "jump_Å": 2.11, "neighbours_left_behind": 7, "other_atoms_that_moved_over_1_Å": ["Si 1.1"], "band": [[0.0, 0.0], [0.1, 0.04], [0.2, 0.36], [0.4, 0.71], [1.0, 1.27], [1.5, 1.45], [1.9, 0.98], [2.0, 0.72], [2.1, 0.46]], "other_bands'_tops_eV": ["1.45", "2.06 (unfinished)", "2.06 (unfinished)", "3.79 (unfinished)"], "moved_with_spin": false, "rise_in_the_cell's_pressure_from_start_to_top_GPa": 0.24}}, {"cell": 3, "doubts": ["Some of these results are doubtful; see the notes after them."], "host_settled_by_eV": {"r²SCAN": 0.33}, "in_r²SCAN": {"start's_distance_from_the_void_Å": 1.2, "at_the_start": {"neighbours": {"N": {"count": 4, "shortest_Å": 2.09, "mean_Å": 2.2}, "Si": {"count": 3, "shortest_Å": 2.65, "mean_Å": 2.66}, "Zr": {"count": 7, "shortest_Å": 3.04, "mean_Å": 3.31}}, "charge_e": 1.5, "volume_Å³": 14.9, "moment_μB": 0.0, "atoms_near": "N 0.60 -0.50 1.94; N 1.27 -0.25 -1.67; N -1.57 -0.43 -1.35; N -2.02 -0.04 1.43; Si 2.49 0.63 -0.66; Si 0.28 2.62 -0.35; Si -1.00 -1.20 2.17; Zr -1.29 2.04 1.85; Zr -2.02 1.74 -1.50; Zr 1.97 1.34 2.08; N -1.43 -2.60 1.20; Zr -0.47 -0.90 -3.20; Zr -2.85 -1.75 -0.45; Zr 2.18 -2.21 -1.67"}, "host_atoms_displaced_over_1_Å_at_the_start": {}, "rise_in_the_cell's_pressure_on_insertion_GPa": 0.49, "estimated_change_at_a_relaxed_volume_eV": {"solution_energy": 0.0, "barrier": -0.02}, "at_the_top": {"neighbours": {"N": {"count": 4, "shortest_Å": 2.1, "mean_Å": 2.18}, "Si": {"count": 3, "shortest_Å": 2.48, "mean_Å": 2.61}, "Zr": {"count": 7, "shortest_Å": 3.02, "mean_Å": 3.33}}, "charge_e": 1.54, "volume_Å³": 14.4, "moment_μB": 0.0, "cell's_moment_μB": 0.3, "atoms_near": "N -1.55 -0.33 -1.38; N 0.65 -0.54 1.93; N 1.33 -0.39 -1.59; N -1.96 -0.11 1.43; Si 0.76 2.35 -0.24; Si -0.93 -1.28 2.14; Si 2.58 0.49 -0.65; Zr -1.81 2.02 -1.34; Zr -1.30 2.06 1.97; Zr 2.02 1.25 2.13; N -1.36 -2.69 1.19; Zr -0.38 -0.86 -3.13; Zr -2.77 -1.73 -0.48"}, "moving_most_across_the_top": "Zr, 5.3 Å from the guest", "at_the_end": {"neighbours": {"N": {"count": 5, "shortest_Å": 2.06, "mean_Å": 2.29}, "Si": {"count": 1, "shortest_Å": 2.57, "mean_Å": 2.57}, "Zr": {"count": 7, "shortest_Å": 2.82, "mean_Å": 3.16}}, "charge_e": 1.68, "volume_Å³": 13.8, "moment_μB": 0.0}, "jump_Å": 2.38, "neighbours_left_behind": 7, "other_atoms_that_moved_over_1_Å": ["Zr 2.1", "Zr 1.6", "Zr 1.3"], "band": [[0.0, 0.0], [0.0, 0.27], [0.1, 1.15], [0.2, 0.87], [0.4, 0.54], [0.6, -0.21], [0.8, 0.21], [1.2, 0.54], [1.9, 0.57], [2.3, 0.04], [2.4, -0.14]], "band's_warnings": ["neb_end_point"], "other_bands'_tops_eV": ["1.45", "1.44 (unfinished)", "1.64 (unfinished)", "1.69 (unfinished)", "2.78 (unfinished)"], "moved_with_spin": false, "rise_in_the_cell's_pressure_from_start_to_top_GPa": -0.99}, "notes_on_the_results": {"doubts": ["The motion across the top is chiefly that of other atoms, so the barrier of the hopping atom's own step may differ.", "The host settled by 0.3 eV around this guest, so its cell is no longer quite the one that other guests met."]}}, {"cell": 3, "doubts": ["Some of these results are doubtful; see the notes after them."], "top_over_the_element_eV": {"r²SCAN": 1.23, "PBEsol": 0.34, "RPBE": 1.16}, "host_settled_by_eV": {"r²SCAN": 0.38}, "in_r²SCAN": {"start's_distance_from_the_void_Å": 1.2, "at_the_start": {"neighbours": {"N": {"count": 3, "shortest_Å": 1.94, "mean_Å": 1.95}, "Si": {"count": 1, "shortest_Å": 2.52, "mean_Å": 2.52}, "Zr": {"count": 8, "shortest_Å": 3.02, "mean_Å": 3.4}}, "charge_e": 1.93, "volume_Å³": 13.9, "moment_μB": 0.0, "atoms_near": "N 1.01 1.66 0.11; N 1.48 -1.23 -0.29; N -1.55 -0.19 -1.18; Si -0.98 -1.13 2.03; Zr 1.83 -1.47 1.91; N 0.92 0.76 -3.04; Zr -3.22 -0.45 0.30; Zr -0.10 3.23 -0.72; Zr 2.34 1.58 -1.73; Zr -1.87 -2.22 -1.94; Zr -1.27 0.81 -3.19; N 1.58 0.31 3.18; Zr 1.10 -3.36 -0.52"}, "host_atoms_displaced_over_1_Å_at_the_start": {"N": 2, "Si": 1, "Zr": 1}, "rise_in_the_cell's_pressure_on_insertion_GPa": 0.41, "estimated_change_at_a_relaxed_volume_eV": {"solution_energy": 0.01, "barrier": 0.0}, "at_the_top": {"neighbours": {"N": {"count": 3, "shortest_Å": 1.95, "mean_Å": 2.02}, "Si": {"count": 1, "shortest_Å": 2.6, "mean_Å": 2.6}, "Zr": {"count": 8, "shortest_Å": 2.73, "mean_Å": 3.43}}, "charge_e": 1.7, "volume_Å³": 16.1, "moment_μB": 0.0, "cell's_moment_μB": 0.3, "atoms_near": "N 0.97 -1.34 -1.04; N 0.93 1.68 -0.51; N 0.94 0.07 1.90; Si -1.45 -1.71 1.31; Zr 1.40 -2.05 1.14; Zr 0.90 2.32 1.99; N -1.11 2.03 2.40; Zr -0.51 2.95 -1.51; N -2.64 -0.39 -2.18; Zr 1.86 1.23 -2.64"}, "moving_most_across_the_top": "N, 3.4 Å from the guest", "at_the_end": {"neighbours": {"N": {"count": 3, "shortest_Å": 1.91, "mean_Å": 1.96}, "Si": {"count": 2, "shortest_Å": 2.54, "mean_Å": 2.78}, "Zr": {"count": 7, "shortest_Å": 2.71, "mean_Å": 3.37}}, "charge_e": 1.82, "volume_Å³": 13.7, "moment_μB": 0.0}, "jump_Å": 1.92, "neighbours_left_behind": 6, "other_atoms_that_moved_over_1_Å": ["N 1.3"], "band": [[0.0, 0.0], [0.1, 0.19], [0.3, 0.49], [0.7, 1.17], [1.0, 1.45], [1.0, 1.21], [1.1, 1.22], [1.2, 1.39], [1.6, 1.38], [1.9, 1.38]], "band's_warnings": ["neb_end_point"], "other_bands'_tops_eV": ["1.62 (unfinished)", "2.63 (unfinished)", "7.01 (unfinished)", "2.74 (unfinished)"], "moved_with_spin": false, "rise_in_the_cell's_pressure_from_start_to_top_GPa": -0.21}, "notes_on_the_results": {"doubts": ["The host settled by 0.4 eV around this guest, so its cell is no longer quite the one that other guests met."]}}], "run_times": ["a search for paths on the learned potential PET-MAD-S 1.6 (113 atoms): 5,463 s on 16 vCPUs (AMD EPYC).", "r²SCAN relaxations and elastic bands in our DFT code, for a guest in a void, 14 runs (113 atoms): 45 to 127 s each on one H100.", "searches for saddles and their ends with a learned potential, and not DFT, 6 runs (113 atoms): 98 to 183 s each on one shared H100.", "searches for lower electronic states, and single points in r²SCAN, PBEsol and RPBE, in our DFT code, 9 runs (112 to 113 atoms): 27 to 134 s each on one H100.", "a search for paths on the learned potential PET-MAD-S 1.6, 2 runs (113 atoms): 1,286 to 2,244 s each on 4 vCPUs (AMD EPYC, Intel Xeon).", "r²SCAN relaxation of an element's crystal in our DFT code (1 atoms): 11 s on 8 vCPUs (AMD EPYC).", "PBEsol relaxation of an element's crystal in our DFT code (1 atoms): 8 s on 8 vCPUs (AMD EPYC).", "RPBE relaxation of an element's crystal in our DFT code (1 atoms): 9 s on 8 vCPUs (AMD EPYC).", "searches for lower electronic states, and single points in r²SCAN, PBEsol and RPBE, in our DFT code, 3 runs (112 atoms): 25 to 44 s each on one H200."]}